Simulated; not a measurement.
{"formula": "CaSiP2", "space_group": "I-42d", "property": "elastic stiffness", "method": {"name": "r²SCAN, from the stresses under small strains with the atoms relaxed, at 0 K", "program": "dft", "known_error": "In our tests of r²SCAN on semiconductors and insulators without moments, the bulk modulus was typically 6% from the measured one (167 crystals), and the shear modulus 4%, mostly too high (57)."}, "notes": ["The remaining notes are on the crystal's structure and ground state.", "The gap in r²SCAN is typically 20 to 30% too narrow, by our tests."], "caution": "Some of these results are doubtful; see the notes after them.", "structure": {"cell": {"a": 6.594, "c": 7.969}, "sites": [["Ca", "4a", 0, 0, 0], ["Si", "4b", 0, 0, 0.5], ["P", "8d", 0.3278, 0.25, 0.125]], "relaxed_in": "r²SCAN", "starting_structure": "a calculated one from the Alexandria database"}, "values": {"bulk_modulus_GPa": null, "shear_modulus_GPa": null, "young_modulus_GPa": null, "poisson_ratio": null, "elastically_stable": null, "elastic_constants_GPa": null, "density_g_per_cm3": 2.49}, "ground_state": {"method": "r²SCAN", "program": "dft", "energy_above_hull_meV_per_atom": 27, "magnetic_order": "none"}, "notes_on_the_results": {"notes": ["Two cells with opposite strains lie on average 0.04 meV per atom lower than they would if their stress were linear in the strain, so the stresses give no reliable elastic constants. That happens where the structure is a shallow saddle at 0 K, so that a small strain of either sign tips its atoms off their places.", "A linear fit to the stresses all the same gives, in GPa, C₁₁ = 154, C₁₂ = 55.1, C₁₃ = 42.6, C₃₃ = 52.3, C₄₄ = 29.2, C₆₆ = −37.6 (atoms relaxed under strains of about 1%, x along a and y in the plane of a and b). By those the crystal would be mechanically unstable, but such a fit can't show that it is. These numbers may be far off, and don't count as results.", "The remaining notes are on the crystal's structure and ground state.", "Another structure of this formula, one from the Materials Project in space group P4_12_12, lies 13 meV per atom below the crystal."]}, "run_times": {"this_property": ["r²SCAN relaxation in a fixed cell for the elastic constants, 2 runs (8 atoms, 5×5×5 k-mesh, 5 steps): 12 to 15 s each on 16 vCPUs (Intel Xeon).", "r²SCAN relaxation in a fixed cell for the elastic constants, 3 runs (8 atoms, 5×5×5 k-mesh): from 9 s (1 step) to 39 s (5 steps) on 4 vCPUs (Intel Xeon), summing to 76 s.", "Together these used 12 vCPU-minutes."]}}